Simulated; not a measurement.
{"formula": "Ba2MgWO6", "space_group": "Fm-3m", "property": "the electronic and static permittivities, Born charges and optical vibrations at Γ", "method": {"name": "the dielectric response, starting from the crystal as relaxed in HSEsol", "program": "our DFT code", "run_in": "HSEsol", "as_run": ["Our DFT code calculated the response to a field and the vibrations at Γ by perturbation theory in HSEsol, for the relaxed crystal."], "by_quantity": ["birefringence: HSEsol, of the electrons alone, at long wavelengths; in size", "refractive index: HSEsol, of the electrons alone, at long wavelengths"], "in_general": "Perturbation theory gives the electronic permittivity and, except in most magnets, the Born charges. Where it can't take the ground state's functional, another stands in. Harmonic vibrations give the ions' part. Against measurements, r²SCAN's electronic permittivity was typically 5% off (HSE06's 2%), at worst 31% high or 66% low, and the top frequency 3%. Across 120 crystals, r²SCAN's static permittivity was typically 4% off below 20, and 21% above. Our DFT code gives the electrons' response and force constants. A repeat uses VASP. Our own scripts take slopes where runs give only forces or Berry phases, impose symmetry and sum rules, find the modes, and apply Gonze and Lee's formulas."}, "notes": ["Our DFT code calculated the response to a field and the vibrations at Γ by perturbation theory in HSEsol, for the relaxed crystal."], "structure": {"cell": {"a": 8.032}, "sites": [["Ba", "8c", 0.25, 0.25, 0.25], ["Mg", "4a", 0, 0, 0], ["W", "4b", 0.5, 0.5, 0.5], ["O", "24e", 0.2621, 0, 0]], "relaxed_in": "HSEsol", "starting_structure": "a measured one from the Crystallography Open Database"}, "values": {"electronic_permittivity": 4.1, "static_permittivity": 20.7, "refractive_index": 2.025, "birefringence": 0, "lowest_optical_vibration_at_Γ_in_cm⁻¹": 123, "highest_vibration_at_Γ_without_the_longitudinal_shift_in_cm⁻¹": 850, "highest_vibration_at_Γ_with_the_longitudinal_shift_in_cm⁻¹": 850}, "notes_on_the_results": {"notes": ["Electronic permittivity ε∞, with the ions held: 4.10. Well below the gap and above the vibrations, the mean gives a refractive index of 2.025.", "Born charges in e, as means over directions: Ba +2.79, Mg +2.82, W +6.68, O −2.52 (principal values −3.70, −1.92 and −1.92).", "Static permittivity, with the ions free and the cell held: 20.7. Of the 16.6 that the ions add to the mean, 9.13 comes from the vibration at 291 cm⁻¹ (kinetic energy 47% O and 43% Mg) and 6.27 from that at 138 cm⁻¹ (52% Ba, 28% W and 18% O). The polar vibrations' mean frequency, weighted by what each adds and taken over inverse squares, is 194 cm⁻¹.", "Optical vibrations at Γ, without the longitudinal shift, in cm⁻¹: 123 (×3), 138* (×3), 140 (×3), 269 (×3), 291* (×3), 335* (×3), 447 (×3), 581 (×2), 613* (×3), 850. Those marked * are infrared-active. The lowest one's kinetic energy is 100% Ba, and the highest one's 100% O. With the field that a long polar wave brings, the polar vibrations reach 732 cm⁻¹ at most, so the highest frequency is still the 850 of one that isn't polar."]}, "run_times": {"this_calculation": ["Our DFT code, HSEsol DFPT Γ-point phonons with their ground state (10 atoms, 4×4×4 k-mesh): 2.7 min on 16 vCPUs (AMD EPYC).", "Our DFT code, HSEsol single point (10 atoms, 3×3×3 k-mesh): 8 s on 16 vCPUs (AMD EPYC).", "Our DFT code, HSEsol DFPT permittivity and Born charges with their ground state (10 atoms, 3×3×3 k-mesh, 4×4×4 k-mesh for the field's response in a reduced basis, 3×3×3 k-mesh for the exact exchange in that response): 2.3 min on 16 vCPUs (AMD EPYC).", "Together these used 82 vCPU-minutes."]}}